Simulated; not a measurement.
{"formula": "Cu6Zn2Al", "space_group": "C2/m", "property": "plasma frequency and Fermi velocity", "method": {"name": "r²SCAN", "program": "The DFT code and BoltzTraP2 26.3.1", "known_error": "In our tests on 28 metals, its plasma frequencies missed the measured ones by 13% in the median and were mostly too high, most of all in the magnets Fe and FeSn, at 1.7 and 2.6 times the measured."}, "notes": ["BoltzTraP2 interpolated the bands from 1363 irreducible k-points. The sums over the Fermi surface are at 300 K, without spin–orbit coupling. The plasma frequency is Drude's, unscreened. All electrons are taken to have one mean free path λ, which isn't calculated. Correlations that make electrons heavier are left out."], "structure": {"cell": {"a": 7.921, "b": 3.762, "c": 7.653, "beta": 105.49}, "sites": [["Cu", "4i", 0.0037, 0, 0.3358], ["Cu", "4i", 0.3353, 0, 0.1109], ["Cu", "4i", 0.3367, 0, 0.4448], ["Zn", "4i", 0.3254, 0, 0.7671], ["Al", "2a", 0, 0, 0]], "relaxed_in": "r²SCAN", "starting_structure": "a calculated one from the Alexandria database"}, "values": {"plasma_frequency_eV": 8.19, "rms_fermi_velocity_1e5_m_per_s": 10.8, "resistivity_times_mean_free_path_1e-16_ohm_m2": 8.19, "lowest_plasma_frequency_eV": 7.6, "highest_plasma_frequency_eV": 8.89, "resistivity_times_mean_free_path_along_best_axis_1e-16_ohm_m2": 7.12, "resistivity_times_mean_free_path_along_worst_axis_1e-16_ohm_m2": 9.3}, "ground_state": {"method": "r²SCAN", "program": "dft", "energy_above_hull_meV_per_atom": 38, "magnetic_order": "none"}, "notes_on_the_results": {"notes": ["The plasma frequency is 8.89 eV at 11° from a, 8.03 along b and 7.60 at 11° from the normal to the ab plane, with a root mean square of 8.19. On their own k-mesh, these sums have 0.27 states per eV and atom at the Fermi level.", "The resistivity times λ is 7.12 × 10⁻¹⁶ Ω m² at 7° from a, 8.46 along b and 9.30 at 7° from the normal to the ab plane, with a harmonic mean of 8.19."]}, "run_times": {"this_property": ["r²SCAN single point with band energies, 6 runs (9 atoms, 450 k-points): from 12 s (bands at 184 k-points) to 19 s (bands at 320 k-points) on 16 vCPUs, summing to 95 s.", "BoltzTraP2, band interpolation and Boltzmann transport, 3 runs (9 atoms, 6 bands): from 17 s (518 irreducible k-points) to 23 s (1,363 irreducible k-points) on 4 vCPUs (AMD EPYC), summing to 58 s.", "Together these used 29 vCPU-minutes."]}}